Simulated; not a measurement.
{"formula": "La12Fe6Ga", "space_group": "Im-3", "property": "Bader charges", "method": {"name": "r²SCAN, with Bader's analysis of the density", "program": "our DFT code", "known_error": "In our tests on over 100 crystals, our DFT code's and VASP's mean charges of an element differed by 0.01 e in the median, and by about 0.3 e at most, in perchlorates, where our DFT code's match a calculation with all the electrons."}, "notes": ["Sites are numbered by element in the order of the structure's list, and are given only where an element's atoms differ by 0.05 e or more.", "A range is over the atoms of one site, which the magnetic order or its distortion makes unlike.", "A Bader charge is not an oxidation state: in a salt it's usually smaller, and in an alloy it also counts how the atoms share the space.", "Our own script averages the atoms' charges, and gives any maximum of the density on a bond between two like atoms of a non-metal or metalloid to those atoms.", "Electrons between the atoms, as in an electride, count as an atom's unless the density has a maximum there.", "The remaining notes are on the crystal's structure and ground state.", "r²SCAN puts the magnetic metals Cr, Fe and Co too low in energy beside many of their compounds, so one that has been made can seem unstable, most of all where that element is among its competing phases.", "r²SCAN can give a metal moments that are too large, or that the real one lacks, and can choose the wrong order."], "caution": "The crystal's structure or ground state is in some doubt; see the notes after the results.", "values": {"mean_charges_e": {"La": 0.78, "Fe": -1.2, "Ga": -1.82}, "charges_of_unlike_sites_e": {"La": {"from": 0.72, "to": 0.83}, "Fe": {"from": -1.23, "to": -1.18}}, "mean_basin_volumes_Å3": {"La": 29.0, "Fe": 24.1, "Ga": 40.7}, "electrons_outside_the_atoms_per_formula_unit": 0.34}, "structure": {"cell": {"a": 10.246}, "sites": [["La", "24g", 0, 0.1939, 0.2965], ["Fe", "12e", 0.109, 0, 0.5], ["Ga", "2a", 0, 0, 0]], "relaxed_in": "r²SCAN", "starting_structure": "a guess, made by putting other elements into a known structure and scaling its cell"}, "ground_state": {"method": "r²SCAN", "program": "our DFT code", "energy_above_hull_meV_per_atom": 169, "magnetic_order": "antiferromagnetic"}, "notes_on_the_results": {"notes": ["The density has maxima away from the nuclei, whose 0.34 electrons per formula unit belong to no atom.", "The remaining notes are on the crystal's structure and ground state.", "A non-collinear magnetic order, of which none was calculated, is likely to be lower.", "In its magnetic order, a distortion strains the crystal by up to 1.8% and shifts atoms by up to 0.10 Å, which is averaged out in the structure that is given."]}, "run_times": {"this_property": ["Our DFT code, r²SCAN single point with Bader charges (38 atoms, 108 k-points, spin-polarised): 9.6 min on 16 vCPUs (Intel Xeon)."]}}